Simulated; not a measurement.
{"series": "The cleavage of rutile-type crystals on (1 1 0)", "what_changes": "the crystal", "about": "These values are gathered from the members' own records, and the series may have further members that aren't given here. A pair of members is compared in the methods that have both. The methods disagree on it if two put it in opposite orders, each by more than any stated margin, and it's otherwise too close to tell if one is within that margin. Signs are counted likewise. A percentage is null where the mean size is within the margin. Agreement between methods doesn't show that they're right.", "quantities": [{"quantity": "the lowest relaxed work of separation, in J/m²", "methods_and_checks": [{"for": ["MgF2", "TiO2", "GeO2", "SnO2"], "about": "The work of separation is the energy to part the crystal at a cut, per unit area, and so is the sum of the two new faces' energies. The rigid one moves the two sides apart with no atom relaxed, and the traction is its slope with the opening. r²SCAN relaxed a member in VASP 6.6.1 (a patched build), and any other functional is a single point on its structures, strained to its own lattice but for HSE06 and r²SCAN+rVV10. On the cases calculated so far, the main method missed its check against published measurements, most of them taken from abstracts or at second hand: Griffith's toughness was off by 31% (0.18 MPa√m) at the median of 37 measured planes of brittle crystals, and too low in 25, and the order was right in 92% of the pairs whose measurements differ by over 30%. The plane of lowest toughness was one that is seen to cleave most readily in 36 of 47 crystals."}, {"for": ["RuO2", "IrO2"], "about": "The work of separation is the energy to part the crystal at a cut, per unit area, and so is the sum of the two new faces' energies. The rigid one moves the two sides apart with no atom relaxed, and the traction is its slope with the opening. r²SCAN relaxed a member in VASP 6.6.1 (a patched build), and any other functional is a single point on its structures, strained to its own lattice but for HSE06 and r²SCAN+rVV10. The main method missed its check against published measurements, most of them taken from abstracts or at second hand: Griffith's toughness was off by 64% (1.3 MPa√m) at the median of 12 measured planes of metallic crystals, and too low in 9, as plastic flow adds to the real one, and the order was right in 60% of the pairs whose measurements differ by over 30%. The plane of lowest toughness was one that is seen to cleave most readily in 36 of 47 crystals."}], "members": [{"member": "MgF2", "r2SCAN": 1.593, "PBEsol": 1.358, "r2SCAN+rVV10": 1.837, "HSE06": 1.322}, {"member": "TiO2", "note": "The clean slab's relaxation reaches its held middle, whose bonds changed by up to 5.4% and whose forces reach 0.7 eV/Å. So a thicker slab may give a lower work.", "r2SCAN": 1.572, "PBEsol": 1.389, "r2SCAN+rVV10": 2.02, "HSE06": 1.324}, {"member": "GeO2", "note": "Even in the plane's own cell, the clean faces are a reconstruction that the search found, and which may need heat to form. Relaxed as they were cut, their work without spin is 0.59 J/m², or 32%, higher. The cut's two faces differ, and charge or a field can pass between them through so thin a slab. The work may then depend on its thickness.", "r2SCAN": 1.819, "PBEsol": 1.551, "r2SCAN+rVV10": 2.4, "HSE06": 1.338}, {"member": "RuO2", "note": "So no moments are included. ", "r2SCAN": 2.81, "PBEsol": 2.63, "RPBE": 1.722, "r2SCAN+rVV10": 3.34}, {"member": "SnO2", "r2SCAN": 2.69, "PBEsol": 2.35, "r2SCAN+rVV10": 3.11, "HSE06": 2.48}, {"member": "IrO2", "note": "From either of two starts, a single point for r²SCAN's value kept under half the moments of the state that it repeats, so it may be another magnetic state's. From either of two starts, a single point for PBEsol's value kept under half the moments of the state that it repeats, so it may be another magnetic state's. From either of two starts, a single point for RPBE's value kept under half the moments of the state that it repeats, so it may be another magnetic state's. From either of two starts, a single point for r²SCAN+rVV10's value kept under half the moments of the state that it repeats, so it may be another magnetic state's.", "r2SCAN": 3.54, "PBEsol": 3.4, "RPBE": 2.43, "r2SCAN+rVV10": 4.08}], "agreement": {"margin": 0.03, "all methods": {"on_each_member's_sign": {"agree": 6, "disagree": 0}, "on_each_pair's_order": {"agree": 12, "disagree": 0, "too_close_to_tell": 3}}, "PBEsol against r2SCAN": {"on_each_member's_sign": {"agree": 6, "disagree": 0}, "on_each_pair's_order": {"agree": 14, "disagree": 0, "too_close_to_tell": 1}, "mean_difference": -0.224, "mean_absolute_difference_as_percent_of_the_mean_size": 9.6, "mean_absolute_difference_in_changes_between_members_as_percent_of_their_mean_size": 9.2}, "r2SCAN+rVV10 against r2SCAN": {"on_each_member's_sign": {"agree": 6, "disagree": 0}, "on_each_pair's_order": {"agree": 14, "disagree": 0, "too_close_to_tell": 1}, "mean_difference": 0.46, "mean_absolute_difference_as_percent_of_the_mean_size": 19.7, "mean_absolute_difference_in_changes_between_members_as_percent_of_their_mean_size": 14.8}, "HSE06 against r2SCAN": {"on_each_member's_sign": {"agree": 4, "disagree": 0}, "on_each_pair's_order": {"agree": 3, "disagree": 0, "too_close_to_tell": 3}, "mean_difference": -0.302, "mean_absolute_difference_as_percent_of_the_mean_size": 15.8, "mean_absolute_difference_in_changes_between_members_as_percent_of_their_mean_size": 23.4}, "RPBE against r2SCAN": {"on_each_member's_sign": {"agree": 2, "disagree": 0}, "on_each_pair's_order": {"agree": 1, "disagree": 0}, "mean_difference": -1.1, "mean_absolute_difference_as_percent_of_the_mean_size": 34.6, "mean_absolute_difference_in_changes_between_members_as_percent_of_their_mean_size": 3.0}}}, {"quantity": "the rigid work of separation, in J/m²", "methods_and_checks": [{"for": ["MgF2", "SiO2", "TiO2", "GeO2", "SnO2"], "about": "The work of separation is the energy to part the crystal at a cut, per unit area, and so is the sum of the two new faces' energies. The rigid one moves the two sides apart with no atom relaxed, and the traction is its slope with the opening. r²SCAN relaxed a member in VASP 6.6.1 (a patched build), and any other functional is a single point on its structures, strained to its own lattice but for HSE06 and r²SCAN+rVV10. On the cases calculated so far, the main method missed its check against published measurements, most of them taken from abstracts or at second hand: Griffith's toughness was off by 31% (0.18 MPa√m) at the median of 37 measured planes of brittle crystals, and too low in 25, and the order was right in 92% of the pairs whose measurements differ by over 30%. The plane of lowest toughness was one that is seen to cleave most readily in 36 of 47 crystals."}, {"for": ["RuO2", "IrO2"], "about": "The work of separation is the energy to part the crystal at a cut, per unit area, and so is the sum of the two new faces' energies. The rigid one moves the two sides apart with no atom relaxed, and the traction is its slope with the opening. r²SCAN relaxed a member in VASP 6.6.1 (a patched build), and any other functional is a single point on its structures, strained to its own lattice but for HSE06 and r²SCAN+rVV10. The main method missed its check against published measurements, most of them taken from abstracts or at second hand: Griffith's toughness was off by 64% (1.3 MPa√m) at the median of 12 measured planes of metallic crystals, and too low in 9, as plastic flow adds to the real one, and the order was right in 60% of the pairs whose measurements differ by over 30%. The plane of lowest toughness was one that is seen to cleave most readily in 36 of 47 crystals."}], "members": [{"member": "MgF2", "r2SCAN": 1.992, "PBEsol": 1.762, "r2SCAN+rVV10": 2.22}, {"member": "SiO2", "note": "The narrow slab's relaxation reaches its held middle, whose bonds changed by up to 0.7% and whose forces reach 0.6 eV/Å. So a thicker slab may give a lower work. ", "r2SCAN": 5.15, "PBEsol": 4.82, "r2SCAN+rVV10": 5.7}, {"member": "TiO2", "note": "The clean slab's relaxation reaches its held middle, whose bonds changed by up to 5.4% and whose forces reach 0.7 eV/Å. So a thicker slab may give a lower work.", "r2SCAN": 3.33, "PBEsol": 3.04, "r2SCAN+rVV10": 3.75}, {"member": "GeO2", "note": "Even in the plane's own cell, the clean faces are a reconstruction that the search found, and which may need heat to form. Relaxed as they were cut, their work without spin is 0.59 J/m², or 32%, higher. The cut's two faces differ, and charge or a field can pass between them through so thin a slab. The work may then depend on its thickness.", "r2SCAN": 3.83, "PBEsol": 3.42, "r2SCAN+rVV10": 4.32}, {"member": "RuO2", "note": "So no moments are included. ", "r2SCAN": 3.34, "PBEsol": 3.13, "RPBE": 2.25, "r2SCAN+rVV10": 3.86}, {"member": "SnO2", "r2SCAN": 3.46, "PBEsol": 3.05, "r2SCAN+rVV10": 3.86}, {"member": "IrO2", "note": "From either of two starts, a single point for r²SCAN's value kept under half the moments of the state that it repeats, so it may be another magnetic state's. From either of two starts, a single point for PBEsol's value kept under half the moments of the state that it repeats, so it may be another magnetic state's. From either of two starts, a single point for RPBE's value kept under half the moments of the state that it repeats, so it may be another magnetic state's. From either of two starts, a single point for r²SCAN+rVV10's value kept under half the moments of the state that it repeats, so it may be another magnetic state's.", "r2SCAN": 3.69, "PBEsol": 3.56, "RPBE": 2.62, "r2SCAN+rVV10": 4.23}], "agreement": {"margin": 0.03, "all methods": {"on_each_member's_sign": {"agree": 7, "disagree": 0}, "on_each_pair's_order": {"agree": 17, "disagree": 2, "too_close_to_tell": 2}}, "PBEsol against r2SCAN": {"on_each_member's_sign": {"agree": 7, "disagree": 0}, "on_each_pair's_order": {"agree": 17, "disagree": 2, "too_close_to_tell": 2}, "mean_difference": -0.287, "mean_absolute_difference_as_percent_of_the_mean_size": 8.1, "mean_absolute_difference_in_changes_between_members_as_percent_of_their_mean_size": 12.4}, "r2SCAN+rVV10 against r2SCAN": {"on_each_member's_sign": {"agree": 7, "disagree": 0}, "on_each_pair's_order": {"agree": 19, "disagree": 0, "too_close_to_tell": 2}, "mean_difference": 0.45, "mean_absolute_difference_as_percent_of_the_mean_size": 12.7, "mean_absolute_difference_in_changes_between_members_as_percent_of_their_mean_size": 12.4}, "RPBE against r2SCAN": {"on_each_member's_sign": {"agree": 2, "disagree": 0}, "on_each_pair's_order": {"agree": 1, "disagree": 0}, "mean_difference": -1.08, "mean_absolute_difference_as_percent_of_the_mean_size": 30.7, "mean_absolute_difference_in_changes_between_members_as_percent_of_their_mean_size": 5.7}}}, {"quantity": "the peak of the rigid traction, in GPa", "methods_and_checks": [{"for": ["MgF2", "SiO2", "TiO2", "GeO2", "SnO2"], "about": "The work of separation is the energy to part the crystal at a cut, per unit area, and so is the sum of the two new faces' energies. The rigid one moves the two sides apart with no atom relaxed, and the traction is its slope with the opening. r²SCAN relaxed a member in VASP 6.6.1 (a patched build), and any other functional is a single point on its structures, strained to its own lattice but for HSE06 and r²SCAN+rVV10. On the cases calculated so far, the main method missed its check against published measurements, most of them taken from abstracts or at second hand: Griffith's toughness was off by 31% (0.18 MPa√m) at the median of 37 measured planes of brittle crystals, and too low in 25, and the order was right in 92% of the pairs whose measurements differ by over 30%. The plane of lowest toughness was one that is seen to cleave most readily in 36 of 47 crystals."}, {"for": ["RuO2", "IrO2"], "about": "The work of separation is the energy to part the crystal at a cut, per unit area, and so is the sum of the two new faces' energies. The rigid one moves the two sides apart with no atom relaxed, and the traction is its slope with the opening. r²SCAN relaxed a member in VASP 6.6.1 (a patched build), and any other functional is a single point on its structures, strained to its own lattice but for HSE06 and r²SCAN+rVV10. The main method missed its check against published measurements, most of them taken from abstracts or at second hand: Griffith's toughness was off by 64% (1.3 MPa√m) at the median of 12 measured planes of metallic crystals, and too low in 9, as plastic flow adds to the real one, and the order was right in 60% of the pairs whose measurements differ by over 30%. The plane of lowest toughness was one that is seen to cleave most readily in 36 of 47 crystals."}], "members": [{"member": "MgF2", "r2SCAN": 14.9, "PBEsol": 13.4, "r2SCAN+rVV10": 15.9}, {"member": "SiO2", "note": "The narrow slab's relaxation reaches its held middle, whose bonds changed by up to 0.7% and whose forces reach 0.6 eV/Å. So a thicker slab may give a lower work. ", "r2SCAN": 40.8, "PBEsol": 38.8, "r2SCAN+rVV10": 42.6}, {"member": "TiO2", "note": "The clean slab's relaxation reaches its held middle, whose bonds changed by up to 5.4% and whose forces reach 0.7 eV/Å. So a thicker slab may give a lower work.", "r2SCAN": 26.0, "PBEsol": 24.7, "r2SCAN+rVV10": 27.6}, {"member": "GeO2", "note": "Even in the plane's own cell, the clean faces are a reconstruction that the search found, and which may need heat to form. Relaxed as they were cut, their work without spin is 0.59 J/m², or 32%, higher. The cut's two faces differ, and charge or a field can pass between them through so thin a slab. The work may then depend on its thickness.", "r2SCAN": 31.2, "PBEsol": 28.8, "r2SCAN+rVV10": 33.0}, {"member": "RuO2", "note": "So no moments are included. ", "r2SCAN": 31.4, "PBEsol": 30.9, "RPBE": 23.0, "r2SCAN+rVV10": 33.5}, {"member": "SnO2", "r2SCAN": 27.4, "PBEsol": 25.1, "r2SCAN+rVV10": 28.8}, {"member": "IrO2", "note": "From either of two starts, a single point for r²SCAN's value kept under half the moments of the state that it repeats, so it may be another magnetic state's. From either of two starts, a single point for PBEsol's value kept under half the moments of the state that it repeats, so it may be another magnetic state's. From either of two starts, a single point for RPBE's value kept under half the moments of the state that it repeats, so it may be another magnetic state's. From either of two starts, a single point for r²SCAN+rVV10's value kept under half the moments of the state that it repeats, so it may be another magnetic state's.", "r2SCAN": 34.5, "PBEsol": 34.7, "RPBE": 26.3, "r2SCAN+rVV10": 36.6}], "agreement": {"margin": 0.3, "all methods": {"on_each_member's_sign": {"agree": 7, "disagree": 0}, "on_each_pair's_order": {"agree": 20, "disagree": 0, "too_close_to_tell": 1}}, "PBEsol against r2SCAN": {"on_each_member's_sign": {"agree": 7, "disagree": 0}, "on_each_pair's_order": {"agree": 20, "disagree": 0, "too_close_to_tell": 1}, "mean_difference": -1.4, "mean_absolute_difference_as_percent_of_the_mean_size": 4.9, "mean_absolute_difference_in_changes_between_members_as_percent_of_their_mean_size": 12.3}, "r2SCAN+rVV10 against r2SCAN": {"on_each_member's_sign": {"agree": 7, "disagree": 0}, "on_each_pair's_order": {"agree": 20, "disagree": 0, "too_close_to_tell": 1}, "mean_difference": 1.69, "mean_absolute_difference_as_percent_of_the_mean_size": 5.7, "mean_absolute_difference_in_changes_between_members_as_percent_of_their_mean_size": 5.0}, "RPBE against r2SCAN": {"on_each_member's_sign": {"agree": 2, "disagree": 0}, "on_each_pair's_order": {"agree": 1, "disagree": 0}, "mean_difference": -8.3, "mean_absolute_difference_as_percent_of_the_mean_size": 25.2, "mean_absolute_difference_in_changes_between_members_as_percent_of_their_mean_size": 6.5}}}, {"quantity": "Griffith's toughness at its least, in MPa√m", "methods_and_checks": [{"for": ["MgF2", "TiO2", "GeO2", "SnO2"], "about": "The work of separation is the energy to part the crystal at a cut, per unit area, and so is the sum of the two new faces' energies. The rigid one moves the two sides apart with no atom relaxed, and the traction is its slope with the opening. r²SCAN relaxed a member in VASP 6.6.1 (a patched build), and any other functional is a single point on its structures, strained to its own lattice but for HSE06 and r²SCAN+rVV10. On the cases calculated so far, the main method missed its check against published measurements, most of them taken from abstracts or at second hand: Griffith's toughness was off by 31% (0.18 MPa√m) at the median of 37 measured planes of brittle crystals, and too low in 25, and the order was right in 92% of the pairs whose measurements differ by over 30%. The plane of lowest toughness was one that is seen to cleave most readily in 36 of 47 crystals."}, {"for": ["RuO2", "IrO2"], "about": "The work of separation is the energy to part the crystal at a cut, per unit area, and so is the sum of the two new faces' energies. The rigid one moves the two sides apart with no atom relaxed, and the traction is its slope with the opening. r²SCAN relaxed a member in VASP 6.6.1 (a patched build), and any other functional is a single point on its structures, strained to its own lattice but for HSE06 and r²SCAN+rVV10. The main method missed its check against published measurements, most of them taken from abstracts or at second hand: Griffith's toughness was off by 64% (1.3 MPa√m) at the median of 12 measured planes of metallic crystals, and too low in 9, as plastic flow adds to the real one, and the order was right in 60% of the pairs whose measurements differ by over 30%. The plane of lowest toughness was one that is seen to cleave most readily in 36 of 47 crystals."}], "members": [{"member": "MgF2", "r2SCAN": 0.464}, {"member": "TiO2", "note": "The clean slab's relaxation reaches its held middle, whose bonds changed by up to 5.4% and whose forces reach 0.7 eV/Å. So a thicker slab may give a lower work.", "r2SCAN": 0.66}, {"member": "GeO2", "note": "Even in the plane's own cell, the clean faces are a reconstruction that the search found, and which may need heat to form. Relaxed as they were cut, their work without spin is 0.59 J/m², or 32%, higher. The cut's two faces differ, and charge or a field can pass between them through so thin a slab. The work may then depend on its thickness.", "r2SCAN": 0.78}, {"member": "RuO2", "note": "So no moments are included. ", "r2SCAN": 0.8}, {"member": "SnO2", "r2SCAN": 0.79}, {"member": "IrO2", "note": "From either of two starts, a single point for r²SCAN's value kept under half the moments of the state that it repeats, so it may be another magnetic state's. From either of two starts, a single point for PBEsol's value kept under half the moments of the state that it repeats, so it may be another magnetic state's. From either of two starts, a single point for RPBE's value kept under half the moments of the state that it repeats, so it may be another magnetic state's. From either of two starts, a single point for r²SCAN+rVV10's value kept under half the moments of the state that it repeats, so it may be another magnetic state's.", "r2SCAN": 0.91}]}]}